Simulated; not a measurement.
{"material": "amorphous SiO₂/largely crystalline HfO₂ with an oxide layer of 50% Lu and 50% Nd", "family": "dipole layers between amorphous silica and largely crystalline hafnia", "design": {"dopant": "Lu", "codopant": "Nd", "share": 50}, "added_cations_1e14_per_cm2": {"Lu": 3.63, "Nd": 3.63}, "method": "Learned potentials made this structure. NEP89 quenched the two films, and PET-MAD relaxed them, and then, with every mass set to 25 u, melted the middle of the stack at 5000 K, held it at 3200 K for 4.5 ps, cooled it to 1400 K in 9 ps and then to 100 K, and relaxed it. r²SCAN in our DFT code at 500 eV (PAW, Γ point, dipole correction) then relaxed it for up to 12 steps, towards 0.12 eV/Å. Atoms tagged 0 stayed where the potentials put them, and those tagged 2 moved as one body. The undoped stacks' and crystalline oxides' values were calculated beforehand in our DFT code, with the same PAW files. A threshold shift is the vacuum step of a blank, which is the same stack with a layer of HfO₂, less this stack's. The learned potential is poor for open 4f shells, so it melted La in place of Nd, and only the DFT relaxation tells the two apart. There Nd is trivalent, with its 4f electrons held in the core, so their levels are left out of the gap.", "check_against_measurements": "This method missed its check: for six elements, differences between mean shifts were 0.32 V off, where 0.25 was allowed and predicting no change gives 0.44. That supports a large change's direction, and not its size. The other quantities are unchecked. No measured shift was compared for Lu. No measured shift was compared for Nd.", "limits": "There is no silicon channel, gate metal or fixed charge, and the layer was put at the interface by hand. The potentials have no explicit long-range electrostatics. PET-MAD's energies favour large dipoles more than r²SCAN's do, so it probably exaggerates differences between layers. The slab's free faces can set its gap. The melt's height is fixed by an assumed volume for each oxide, which the added thickness mostly repeats.", "note": "This is one small glass. Its step scatters from glass to glass by 0.6 to 1.2 V, depending on the layer, so only the mean of many is a prediction. A state's shares are as our DFT code divides it among the atoms, and another division would give other shares.", "caution": "Some of these results are doubtful; see the notes after them.", "zero_of_the_shifts": "The blank only adds HfO₂ to HfO₂, which should shift nothing, yet its vacuum step lies 0.26 ± 0.05 V from that of the stack with no layer, for an unknown cause. So the zero of these shifts is unsure by about that much, and those from the blank were mostly more negative than the measured ones.", "threshold_shift_of_all_cells_V": {"mean": -0.295, "standard_error": 0.064, "cells": 128, "mean_from_the_stack_with_no_layer": -0.03}, "r2SCAN": {"vacuum_step_hafnia_less_silica_eV": -1.447, "slab_gap_eV": 3.824, "highest_filled_state_shares": {"Si": 0.04, "O": 0.9, "Hf": 0.0, "Lu": 0.06, "Nd": 0.0}, "lowest_empty_state_shares": {"Si": 0.0, "O": 0.5, "Hf": 0.5, "Lu": 0.0, "Nd": 0.0}, "threshold_shift_V": 0.826, "largest_force_left_eV_per_angstrom": 0.378, "dopants": {"Lu": {"effective_coordination_number": 4.84, "oxygen_bond_angstrom": 2.184, "share_of_its_oxygens_on_Si": 0.56, "share_of_its_oxygens_on_Hf": 0.38}, "Nd": {"effective_coordination_number": 6.14, "oxygen_bond_angstrom": 2.431, "share_of_its_oxygens_on_Si": 0.6, "share_of_its_oxygens_on_Hf": 0.5}}, "Si_O_Si_bridges": 40, "oxygens_on_one_Si": 16, "O_O_bonds": 0}, "structure_from_the_learned_potentials": {"cell_angstrom": [10.5, 10.5, 29.0], "elements": "Si O O Si Si O O O O Si O O O Si O Si O Si O O O O Si O Si Si Si Si O O Si O O O Si Si Si Si O O O O Si O O O Si O O O O O O O O Si O O O O O O O O O Si O Si O Si O Si O O O Hf O O Hf O Hf Hf Hf O O Hf Hf O Hf O O O Hf O Hf O O O O O Hf Hf O O Hf O Hf O O O O O O Hf Hf O O Hf O O O O O Hf O Hf O O O Hf O Hf O O O Hf Hf O O Hf O O O O Lu O O Nd O Nd O O O O O Lu Lu O Nd O Nd O Lu O", "tags": "01111010111010101101110001110011001101001000010100111111110111100010000121221121212121122221121111212221221111211112212212112222221221121211212111111111111111111111", "positions_angstrom": [[6.169, 8.598, 8.399], [0.553, 9.971, 11.629], [9.524, 3.056, 9.78], [9.68, 9.861, 10.794], [7.636, 2.724, 13.783], [3.147, 6.063, 6.64], [2.715, 5.219, 10.949], [7.966, 6.501, 5.896], [5.474, 7.945, 9.644], [7.588, 8.059, 12.002], [7.387, 1.225, 14.38], [3.481, 0.656, 8.059], [6.224, 3.548, 14.003], [1.668, 5.991, 7.33], [5.095, 6.13, 15.2], [1.436, 3.488, 6.03], [2.811, 9.255, 13.051], [4.536, 10.348, 16.914], [7.749, 8.847, 8.59], [0.207, 2.165, 11.874], [4.884, 1.178, 10.111], [3.323, 7.721, 10.864], [9.06, 3.06, 6.376], [9.16, 4.525, 7.021], [2.323, 1.757, 8.247], [9.501, 3.187, 11.433], [4.001, 4.871, 11.863], [2.09, 6.675, 10.466], [2.502, 4.258, 5.017], [5.231, 5.897, 5.24], [8.74, 7.796, 9.312], [8.168, 2.643, 12.239], [0.892, 1.212, 8.769], [1.892, 6.64, 8.809], [4.906, 7.507, 11.045], [1.423, 1.853, 12.846], [6.396, 6.218, 6.383], [1.236, 9.51, 13.032], [6.425, 4.864, 7.321], [9.197, 1.808, 7.41], [8.076, 7.233, 13.263], [5.918, 7.503, 7.239], [6.14, 3.351, 6.744], [2.119, 2.193, 6.695], [5.834, 2.175, 7.813], [2.876, 2.709, 9.458], [3.899, 4.96, 5.667], [3.674, 4.798, 13.462], [10.445, 3.09, 5.436], [4.702, 3.563, 5.995], [0.36, 8.472, 13.898], [2.813, 1.634, 11.967], [0.862, 7.017, 11.391], [1.125, 0.518, 13.807], [5.14, 5.992, 11.576], [3.761, 2.197, 10.738], [4.557, 3.425, 11.418], [9.203, 0.592, 9.873], [7.493, 2.953, 5.861], [2.688, 6.996, 14.689], [7.968, 7.194, 10.633], [10.005, 8.654, 9.766], [3.681, 0.149, 15.572], [9.209, 6.753, 8.227], [0.376, 6.528, 6.409], [5.028, 0.92, 8.478], [8.408, 9.461, 11.764], [9.854, 1.72, 8.892], [5.696, 10.062, 7.978], [9.309, 6.097, 6.779], [1.32, 4.409, 7.39], [3.543, 5.66, 14.903], [7.496, 10.125, 22.165], [4.021, 4.514, 18.465], [2.242, 2.39, 23.93], [5.747, 3.761, 22.455], [9.249, 9.414, 20.362], [0.506, 7.092, 18.143], [3.998, 6.345, 23.558], [2.154, 4.219, 20.301], [2.246, 3.76, 22.457], [5.884, 8.128, 18.625], [9.246, 9.012, 22.458], [5.621, 9.37, 20.285], [5.749, 5.2, 23.981], [7.537, 0.389, 20.025], [0.47, 5.59, 19.784], [7.495, 7.6, 21.974], [0.498, 6.346, 23.558], [0.493, 7.598, 21.973], [9.246, 7.641, 23.931], [5.852, 6.583, 20.02], [2.205, 8.326, 18.647], [5.748, 10.45, 23.981], [2.334, 3.324, 18.342], [1.621, 2.959, 13.988], [7.777, 4.311, 18.125], [0.443, 4.332, 18.084], [2.243, 7.64, 23.933], [2.141, 8.701, 16.696], [2.245, 9.01, 22.459], [7.498, 6.346, 23.557], [3.991, 7.598, 21.974], [9.235, 1.442, 20.101], [0.496, 1.097, 23.555], [0.496, 10.124, 22.167], [0.417, 0.349, 20.148], [5.482, 9.03, 16.663], [2.29, 9.731, 20.379], [0.487, 9.695, 18.545], [0.492, 2.348, 21.971], [5.48, 1.114, 17.145], [2.152, 2.325, 16.602], [9.345, 2.864, 18.586], [7.572, 5.483, 19.747], [9.246, 10.45, 23.981], [3.99, 2.348, 21.972], [5.679, 2.904, 18.538], [0.498, 4.876, 22.168], [2.247, 10.449, 23.982], [3.764, 2.057, 19.024], [5.744, 2.391, 23.927], [2.831, 4.607, 15.89], [3.971, 5.747, 19.974], [2.249, 5.198, 23.983], [3.997, 1.097, 23.556], [9.243, 2.391, 23.927], [3.996, 4.875, 22.168], [5.744, 7.641, 23.929], [9.246, 3.762, 22.455], [9.319, 4.148, 20.288], [7.497, 1.098, 23.554], [3.996, 10.124, 22.168], [7.556, 1.802, 18.395], [7.512, 7.035, 18.149], [5.746, 9.012, 22.457], [4.106, 0.43, 20.137], [7.492, 2.35, 21.971], [5.832, 1.378, 20.155], [9.25, 8.27, 18.521], [9.247, 5.2, 23.981], [2.151, 6.732, 20.034], [7.497, 4.877, 22.165], [4.012, 7.337, 18.52], [6.838, 4.826, 15.616], [9.254, 6.654, 19.936], [9.78, 4.654, 11.915], [4.387, 8.526, 14.364], [5.899, 8.341, 12.117], [4.09, 2.644, 15.036], [9.788, 1.956, 16.771], [7.517, 9.594, 18.481], [5.914, 4.069, 20.257], [10.5, 5.709, 14.918], [5.599, 3.562, 16.623], [10.047, 6.403, 12.906], [0.623, 7.497, 15.781], [9.478, 8.882, 16.571], [1.124, 0.327, 16.389], [0.992, 1.879, 19.038], [7.808, 0.42, 16.391], [8.616, 3.616, 14.802], [0.382, 3.763, 15.521], [3.739, 10.005, 18.317]]}, "structure_after_r2SCAN": {"cell_angstrom": [10.5, 10.5, 29.0], "elements": "Si O O Si Si O O O O Si O O O Si O Si O Si O O O O Si O Si Si Si Si O O Si O O O Si Si Si Si O O O O Si O O O Si O O O O O O O O Si O O O O O O O O O Si O Si O Si O Si O O O Hf O O Hf O Hf Hf Hf O O Hf Hf O Hf O O O Hf O Hf O O O O O Hf Hf O O Hf O Hf O O O O O O Hf Hf O O Hf O O O O O Hf O Hf O O O Hf O Hf O O O Hf Hf O O Hf O O O O Lu O O Nd O Nd O O O O O Lu Lu O Nd O Nd O Lu O", "tags": "01111010111010101101110001110011001101001000010100111111110111100010000121221121212121122221121111212221221111211112212212112222221221121211212111111111111111111111", "positions_angstrom": [[6.169, 8.598, 8.399], [0.64, 10.214, 11.436], [9.696, 3.155, 9.646], [9.71, 9.941, 10.756], [7.974, 3.121, 13.49], [3.147, 6.063, 6.64], [2.791, 5.317, 11.021], [7.966, 6.501, 5.896], [5.558, 7.926, 9.659], [7.594, 8.139, 12.01], [7.342, 1.807, 14.234], [3.481, 0.656, 8.059], [6.73, 4.192, 13.458], [1.668, 5.991, 7.33], [5.304, 6.512, 14.899], [1.436, 3.488, 6.03], [2.941, 9.526, 12.886], [5.325, 10.883, 16.507], [7.749, 8.847, 8.59], [0.597, 2.56, 11.716], [4.944, 1.197, 10.1], [3.377, 7.817, 10.803], [9.06, 3.06, 6.376], [9.16, 4.525, 7.021], [2.323, 1.757, 8.247], [9.782, 3.412, 11.259], [4.146, 4.944, 11.822], [2.17, 6.742, 10.434], [2.502, 4.258, 5.017], [5.231, 5.897, 5.24], [8.767, 7.825, 9.301], [8.521, 2.693, 12.03], [0.892, 1.212, 8.769], [1.892, 6.64, 8.809], [4.938, 7.612, 11.06], [1.652, 2.107, 12.808], [6.396, 6.218, 6.383], [1.373, 9.756, 12.812], [6.425, 4.864, 7.321], [9.197, 1.808, 7.41], [7.985, 7.258, 13.307], [5.918, 7.503, 7.239], [6.14, 3.351, 6.744], [2.119, 2.193, 6.695], [5.834, 2.175, 7.813], [2.923, 2.734, 9.423], [3.899, 4.96, 5.667], [3.943, 4.786, 13.45], [10.445, 3.09, 5.436], [4.702, 3.563, 5.995], [0.464, 8.68, 13.581], [3.046, 1.799, 11.996], [0.937, 7.193, 11.279], [1.208, 0.732, 13.644], [5.23, 6.117, 11.582], [3.878, 2.291, 10.678], [4.72, 3.554, 11.242], [9.13, 0.668, 9.888], [7.493, 2.953, 5.861], [2.863, 7.119, 14.313], [8.053, 7.256, 10.688], [10.003, 8.737, 9.723], [4.47, 0.587, 15.138], [9.209, 6.753, 8.227], [0.376, 6.528, 6.409], [5.028, 0.92, 8.478], [8.532, 9.478, 11.84], [9.854, 1.72, 8.892], [5.696, 10.062, 7.978], [9.309, 6.097, 6.779], [1.32, 4.409, 7.39], [3.798, 5.876, 14.724], [8.299, 10.884, 21.759], [4.845, 5.184, 18.017], [3.045, 3.148, 23.524], [6.55, 4.52, 22.049], [10.053, 10.083, 19.934], [1.23, 7.709, 17.753], [4.801, 7.103, 23.152], [2.955, 4.917, 19.84], [3.049, 4.518, 22.051], [6.666, 8.763, 18.261], [10.048, 9.77, 22.052], [6.435, 10.072, 19.867], [6.552, 5.958, 23.575], [8.297, 1.033, 19.601], [1.249, 6.221, 19.361], [8.298, 8.358, 21.568], [1.301, 7.105, 23.152], [1.296, 8.357, 21.567], [10.049, 8.399, 23.525], [6.612, 7.267, 19.669], [2.976, 8.94, 18.199], [6.551, 11.208, 23.574], [3.135, 3.993, 17.786], [1.829, 3.094, 14.052], [8.466, 4.871, 17.934], [1.09, 4.915, 17.685], [3.046, 8.398, 23.527], [2.855, 9.171, 16.161], [3.048, 9.769, 22.053], [8.301, 7.104, 23.151], [4.794, 8.357, 21.568], [10.019, 2.071, 19.78], [1.299, 1.855, 23.149], [1.299, 10.882, 21.761], [1.24, 1.012, 19.703], [6.222, 9.534, 16.295], [3.088, 10.41, 19.973], [1.329, 10.342, 18.102], [1.295, 3.106, 21.565], [6.246, 1.663, 16.77], [3.355, 2.588, 16.389], [10.098, 3.484, 18.316], [8.338, 6.173, 19.434], [10.049, 11.208, 23.575], [4.792, 3.106, 21.566], [6.496, 3.615, 18.154], [1.301, 5.634, 21.762], [3.05, 11.207, 23.576], [4.557, 2.796, 18.711], [6.546, 3.15, 23.52], [3.069, 5.062, 15.908], [4.736, 6.378, 19.546], [3.052, 5.956, 23.577], [4.8, 1.856, 23.15], [10.046, 3.15, 23.521], [4.799, 5.633, 21.762], [6.547, 8.399, 23.523], [10.049, 4.52, 22.049], [10.132, 4.815, 19.938], [8.3, 1.856, 23.148], [4.798, 10.882, 21.762], [8.345, 2.393, 17.989], [8.306, 7.667, 17.826], [6.548, 9.77, 22.051], [4.886, 1.132, 19.684], [8.295, 3.109, 21.565], [6.63, 2.069, 19.752], [10.002, 8.922, 18.167], [10.05, 5.958, 23.575], [2.91, 7.417, 19.606], [8.3, 5.635, 21.759], [4.793, 7.98, 18.113], [7.336, 5.581, 14.908], [10.051, 7.31, 19.601], [9.872, 4.909, 11.738], [4.466, 8.831, 14.344], [5.938, 8.486, 12.1], [5.113, 2.903, 14.771], [10.525, 2.482, 16.469], [8.28, 10.24, 18.047], [6.631, 4.782, 19.898], [10.559, 6.201, 14.812], [6.394, 4.178, 16.191], [10.11, 6.681, 12.759], [1.099, 7.938, 15.48], [10.193, 9.564, 16.233], [1.923, 0.964, 16.024], [1.755, 2.56, 18.621], [8.597, 1.065, 16.048], [9.041, 3.887, 14.483], [0.629, 4.265, 15.315], [4.451, 10.627, 17.882]]}, "notes_on_the_results": {"known_limit": "Where our DFT code holds a lanthanide's 4f shell in the core, it uses pslibrary's PAW files with an added f projector. That projector was set by agreement with VASP, so a repeat in VASP isn't wholly independent. "}, "run_times": ["melt and quench of 2 cells with the learned potential PET-MAD, 64 runs (164 atoms): 2,451 to 6,297 s each on 4 vCPUs (AMD EPYC, Intel Xeon).", "r²SCAN relaxation in our DFT code, 128 runs (164 atoms): 128 to 1,250 s each on 16 vCPUs (AMD EPYC, Intel Xeon).", "HSE06 single point in our DFT code, 4 runs (164 atoms): 422 to 1,020 s each on 16 vCPUs (AMD EPYC, Intel Xeon)."]}